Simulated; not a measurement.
{"formula": "K2PbO3", "space_group": "Cmc2_1", "property": "band gap under pressure", "method": {"name": "r²SCAN, from cells of slightly less and more volume with the shape and atoms relaxed, at 0 K", "program": "dft", "known_error": "In our tests of r²SCAN on nine mostly stiff crystals without moments, the gap's dE/d ln V was on average 1.0 eV from the measured one and its dE/dP 7 meV per GPa, though a soft crystal's error per GPa can be many times that."}, "notes": ["The slopes leave out spin–orbit coupling, which can change them.", "The remaining notes are on the crystal's structure and ground state.", "A real form can lie above another if it is made at high pressure or temperature. DFT can also misrank two forms, as r²SCAN puts rutile above anatase, and hcp Co above bcc.", "The gap in r²SCAN is typically 20 to 30% too narrow, by our tests."], "structure": {"cell": {"a": 10.632, "b": 6.966, "c": 6.007}, "sites": [["K", "8b", 0.1627, 0.1381, 0], ["Pb", "4a", 0, 0.4007, 0.4679], ["O", "4a", 0, 0.1251, 0.3581], ["O", "8b", 0.1332, 0.4656, 0.733]], "relaxed_in": "r²SCAN", "starting_structure": "a calculated one from the Materials Project"}, "values": {"gap_slope_with_pressure_meV_per_GPa": 31.9, "gap_slope_with_log_volume_eV": -1.39, "least_direct_gap_slope_with_log_volume_eV": -1.39, "hydrostatic_bulk_modulus_GPa": 43.5}, "ground_state": {"method": "r²SCAN", "program": "dft", "energy_above_hull_meV_per_atom": 29, "band_gap_eV": 1.83, "band_gap_with_spin_orbit_eV": 1.85, "magnetic_order": "none"}, "notes_on_the_results": {"notes": ["With 2% less and more volume (steps of 0.02 in ln V), and the shape and atoms relaxed, the pressure changes by +0.91 and −0.83 GPa, which is a bulk modulus of 43.5 GPa. Each 1% of volume changes a by 0.32%, b by 0.50% and c by 0.19%.", "The r²SCAN gap changes by +28 meV when squeezed and by −28 meV when stretched, so dE/d ln V is −1.39 eV and dE/dP is 31.9 meV per GPa.", "The gap stays direct, so the least direct gap has nearly the same slope.", "The remaining notes are on the crystal's structure and ground state.", "The crystal lies 29 meV per atom above another structure of this formula, a measured one (COD 1527292) in space group P6_3/mcm."]}, "run_times": {"this_property": ["r²SCAN relaxation in a fixed cell, 6 runs (12 atoms, 180 k-points): from 9 s (1 step) to 17 s (4 steps) on 16 vCPUs (AMD EPYC), summing to 86 s.", "r²SCAN single point with band energies, 3 runs (12 atoms, 48 k-points): from 19 s (bands at 39 k-points) to 23 s (bands at 58 k-points) on 4 vCPUs (AMD EPYC), summing to 63 s.", "Together these used 27 vCPU-minutes."]}}